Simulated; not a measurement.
{"formula": "Rb2CuNiO4", "space_group": "Fdd2", "property": "Bader charges", "method": {"name": "r²SCAN+U (U = 3 eV on Cu and 2.4 eV on Ni), with Bader's analysis of the density", "program": "our DFT code", "known_error": "In our tests on over 100 crystals, our DFT code's and VASP's mean charges of an element differed by 0.01 e in the median, and by about 0.3 e at most, in perchlorates, where our DFT code's match a calculation with all the electrons."}, "notes": ["A Bader charge is not an oxidation state: in a salt it's usually smaller, and in an alloy it also counts how the atoms share the space.", "Our own script averages the atoms' charges, and gives any maximum of the density on a bond between two like atoms of a non-metal or metalloid to those atoms.", "The remaining notes are on the crystal's structure and ground state.", "In our tests on oxides, the gap in r²SCAN with a U missed measured ones by 0.5 eV on average, and was about as often too wide as too narrow.", "r²SCAN+U can choose the wrong magnetic order, or give one to a crystal that really has none.", "With a U, an order of the d orbitals can distort a crystal far more than it really does."], "values": {"mean_charges_e": {"Rb": 0.87, "Cu": 1.17, "Ni": 1.29, "O": -1.05}, "mean_basin_volumes_Å3": {"Rb": 30.0, "Cu": 10.4, "Ni": 13.8, "O": 18.1}}, "structure": {"cell": {"a": 5.368, "b": 13.42, "c": 18.744}, "sites": [["Rb", "8a", 0, 0, 0], ["Rb", "8a", 0, 0, 0.3354], ["Cu", "8a", 0, 0, 0.1672], ["Ni", "8a", 0, 0, 0.6658], ["O", "16b", 0.0048, 0.3394, 0.9209], ["O", "16b", 0.0045, 0.3425, 0.413]], "relaxed_in": "r²SCAN+U (U = 3 eV on Cu and 2.4 eV on Ni)", "starting_structure": "a calculated one from the Alexandria database"}, "ground_state": {"method": "r²SCAN+U", "program": "our DFT code", "energy_above_hull_meV_per_atom": 105, "magnetic_order": "antiferromagnetic"}, "notes_on_the_results": {"notes": ["The basins leave out 7% of the cell, where the density is under 0.001 electrons per bohr³.", "The remaining notes are on the crystal's structure and ground state.", "The crystal's structure is within 0.1 Å of space group Fddd.", "The crystal's relaxation began in space group Fddd with 16 atoms in the primitive cell, and didn't keep that symmetry."]}, "run_times": {"this_property": ["Our DFT code, r²SCAN+U single point with Bader charges (32 atoms, 80 k-points, spin-polarised): 6.8 min on 16 vCPUs (Intel Xeon)."]}}